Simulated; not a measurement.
{"material": "amorphous SiO₂/largely crystalline HfO₂ with an oxide layer of 75% Ti and 25% In", "family": "dipole layers between amorphous silica and largely crystalline hafnia", "design": {"dopant": "In", "codopant": "Ti", "share": 75}, "added_cations_1e14_per_cm2": {"In": 1.81, "Ti": 5.44}, "method": "Learned potentials made this structure. NEP89 quenched the two films, and PET-MAD relaxed them, and then, with every mass set to 25 u, melted the middle of the stack at 5000 K, held it at 3200 K for 4.5 ps, cooled it to 1400 K in 9 ps and then to 100 K, and relaxed it. r²SCAN at 500 eV (PAW, Γ point, dipole correction) then relaxed it for up to 12 steps, towards 0.12 eV/Å. Atoms tagged 0 stayed where the potentials put them, and those tagged 2 moved as one body. The undoped stacks' and crystalline oxides' values were calculated beforehand in the DFT code, with the same PAW files. A threshold shift is the vacuum step of a blank, which is the same stack with a layer of HfO₂, less this stack's.", "check_against_measurements": "This method missed its check: for six elements, differences between mean shifts were 0.32 V off, where 0.25 was allowed and predicting no change gives 0.44. That supports a large change's direction, and not its size. The other quantities are unchecked. No measured shift was compared for In. Measured with Ti alone, in other stacks: about +0.25 V for 1 nm of its oxide (Maeng et al., Applied Physics Letters 96, 082905, 2010).", "limits": "There is no silicon channel, gate metal or fixed charge, and the layer was put at the interface by hand. The potentials have no explicit long-range electrostatics. PET-MAD's energies favour large dipoles more than r²SCAN's do, so it probably exaggerates differences between layers. The slab's free faces can set its gap. The melt's height is fixed by an assumed volume for each oxide, which the added thickness mostly repeats.", "note": "This is one small glass. Its step scatters from glass to glass by 0.6 to 1.2 V, depending on the layer, so only the mean of many is a prediction. A state's shares are as the DFT code divides it among the atoms, and another division would give other shares.", "zero_of_the_shifts": "The blank only adds HfO₂ to HfO₂, which should shift nothing, yet its vacuum step lies 0.26 ± 0.05 V from that of the stack with no layer, for an unknown cause. So the zero of these shifts is unsure by about that much, and those from the blank were mostly more negative than the measured ones. This layer's mean shift is negative from the blank and positive from the stack with no layer, so the calculation doesn't show which way it moves a threshold.", "threshold_shift_of_all_cells_V": {"mean": -0.133, "standard_error": 0.06, "cells": 127, "mean_from_the_stack_with_no_layer": 0.128}, "r2SCAN": {"vacuum_step_hafnia_less_silica_eV": -1.138, "slab_gap_eV": 2.85, "highest_filled_state_shares": {"O": 0.95, "Si": 0.0, "Hf": 0.05, "Ti": 0.0, "In": 0.0}, "lowest_empty_state_shares": {"O": 0.18, "Si": 0.0, "Hf": 0.02, "Ti": 0.78, "In": 0.02}, "threshold_shift_V": -0.227, "largest_force_left_eV_per_angstrom": 0.104, "dopants": {"In": {"effective_coordination_number": 4.79, "oxygen_bond_angstrom": 2.111, "share_of_its_oxygens_on_Si": 0.1, "share_of_its_oxygens_on_Hf": 0.7}, "Ti": {"effective_coordination_number": 4.22, "oxygen_bond_angstrom": 1.851, "share_of_its_oxygens_on_Si": 0.42, "share_of_its_oxygens_on_Hf": 0.46}}, "Si_O_Si_bridges": 41, "oxygens_on_one_Si": 14, "O_O_bonds": 0}, "structure_from_the_learned_potentials": {"cell_angstrom": [10.5, 10.5, 29.0], "elements": "O O O O O Si Si O Si Si Si Si O O O O O O Si O O O Si O Si Si O Si Si O O O O O O Si O O O O Si O O O O Si Si Si O O O Si Si Si O O O O O O O Si O O O Si O O Si Si O O Hf O O O Hf Hf O O O O Hf O O Hf O O Hf O Hf O O O Hf O O O O O Hf Hf O O O O O O O Hf O O O O O O O Hf Hf Hf Hf O O O O O Hf O O Hf Hf O O Hf Hf O O Hf Hf O Hf Hf O O O O O Ti Ti O O In O O O Ti O O O O O Ti O Ti In Ti O", "tags": "00011101110100101100001110110011101000110001010010101100001001111000111112211211212111211122221112222112222221121112112221112222221211211211122111111111111111111111111", "positions_angstrom": [[0.65, 7.372, 8.683], [7.923, 1.244, 8.912], [8.606, 9.774, 5.899], [8.993, 7.534, 13.41], [0.671, 8.921, 13.545], [7.044, 7.3, 9.932], [7.054, 9.508, 6.341], [5.471, 7.57, 10.147], [8.505, 2.73, 9.194], [4.23, 7.916, 11.15], [3.577, 5.791, 7.274], [10.426, 7.819, 12.633], [9.646, 9.429, 8.206], [1.666, 3.479, 5.347], [7.95, 8.639, 10.071], [0.365, 2.667, 7.445], [9.63, 1.815, 12.892], [8.082, 2.76, 17.896], [6.63, 6.561, 7.077], [2.725, 1.775, 6.968], [2.504, 6.864, 6.674], [7.392, 6.573, 8.521], [7.793, 8.45, 14.0], [1.304, 1.482, 11.411], [5.228, 0.901, 16.331], [6.426, 0.661, 8.649], [5.533, 0.611, 9.973], [7.94, 4.733, 11.408], [10.016, 9.482, 6.638], [9.395, 3.806, 5.574], [7.704, 3.525, 10.366], [7.52, 6.206, 10.99], [6.603, 0.796, 12.336], [0.58, 0.2, 6.455], [10.021, 2.434, 9.741], [1.262, 1.297, 7.458], [8.175, 3.65, 7.887], [7.003, 2.709, 5.648], [6.65, 0.242, 15.987], [1.195, 5.406, 10.535], [0.353, 3.848, 6.298], [1.536, 0.612, 8.887], [5.041, 6.431, 7.365], [1.61, 1.624, 14.052], [3.737, 4.37, 6.528], [0.534, 5.07, 11.968], [5.783, 1.675, 5.957], [3.136, 2.977, 5.963], [5.284, 2.835, 14.071], [4.432, 2.27, 5.23], [4.068, 1.392, 12.191], [7.929, 3.869, 6.3], [1.91, 6.498, 9.601], [0.461, 1.127, 10.094], [6.676, 9.743, 7.914], [6.801, 7.912, 6.172], [5.627, 1.62, 7.591], [6.175, 0.134, 5.515], [10.242, 8.082, 11.018], [0.434, 5.36, 6.915], [0.163, 8.031, 6.222], [9.509, 9.055, 9.843], [9.918, 10.471, 10.487], [2.859, 6.055, 16.319], [0.128, 3.961, 19.782], [0.928, 6.899, 7.128], [2.892, 5.455, 8.705], [7.207, 5.324, 6.19], [5.192, 0.417, 11.542], [0.727, 2.148, 12.773], [1.12, 3.738, 12.668], [9.476, 4.75, 11.805], [8.962, 3.412, 16.284], [1.545, 0.083, 21.757], [10.289, 8.188, 23.767], [1.409, 6.794, 18.248], [6.766, 9.188, 17.376], [3.292, 1.5, 22.241], [9.995, 9.524, 16.437], [8.218, 10.257, 18.383], [6.794, 0.13, 23.712], [10.45, 9.21, 19.322], [10.29, 6.748, 22.244], [2.841, 7.634, 10.299], [2.121, 3.856, 17.592], [9.09, 5.096, 19.647], [5.041, 7.863, 21.954], [6.996, 6.983, 20.233], [10.107, 0.314, 18.027], [6.173, 1.511, 19.91], [5.042, 9.336, 23.342], [8.552, 5.334, 21.758], [3.291, 0.131, 23.714], [8.538, 7.86, 21.956], [6.326, 3.006, 18.683], [3.287, 1.558, 20.095], [0.256, 6.872, 15.812], [6.788, 8.189, 23.77], [5.041, 2.614, 21.95], [6.793, 5.379, 23.713], [5.042, 4.086, 23.341], [1.52, 2.514, 19.481], [3.08, 9.208, 19.191], [10.294, 5.38, 23.717], [3.292, 5.381, 23.715], [3.292, 8.19, 23.768], [8.553, 0.083, 21.758], [1.544, 5.333, 21.758], [10.294, 0.128, 23.715], [1.566, 8.042, 19.733], [9.563, 5.163, 17.628], [8.542, 2.612, 21.955], [3.403, 6.754, 20.139], [6.334, 9.298, 19.516], [3.065, 3.286, 15.178], [1.541, 7.861, 21.957], [2.118, 9.202, 16.243], [1.414, 2.399, 16.069], [3.29, 6.751, 22.243], [6.789, 6.75, 22.244], [1.542, 9.336, 23.343], [5.232, 2.448, 16.917], [7.014, 4.458, 12.702], [8.32, 9.975, 13.884], [5.046, 0.087, 21.757], [10.294, 2.939, 23.765], [8.542, 9.335, 23.343], [6.79, 2.94, 23.766], [1.544, 2.611, 21.954], [1.544, 4.085, 23.342], [8.388, 8.604, 19.812], [3.294, 2.939, 23.767], [7.068, 4.601, 19.567], [5.261, 6.182, 19.511], [6.791, 1.502, 22.242], [9.996, 6.873, 20.161], [8.129, 7.707, 18.072], [8.545, 4.085, 23.342], [4.701, 10.48, 19.682], [7.804, 4.966, 15.552], [3.997, 4.441, 16.487], [10.293, 1.498, 22.241], [5.043, 5.336, 21.756], [10.011, 1.672, 16.336], [5.229, 5.349, 15.009], [4.537, 8.188, 15.238], [4.084, 0.721, 15.194], [1.141, 5.56, 16.959], [0.677, 8.692, 15.423], [4.838, 4.56, 18.342], [7.789, 2.564, 14.74], [8.741, 6.662, 16.382], [7.518, 8.13, 15.592], [4.096, 6.992, 12.48], [5.322, 7.431, 17.902], [3.733, 1.944, 13.907], [0.345, 4.061, 15.734], [0.734, 6.414, 12.83], [10.494, 1.357, 19.905], [4.5, 9.442, 11.636], [1.533, 1.339, 17.806], [7.999, 1.165, 13.459], [4.861, 10.369, 17.588], [5.048, 7.079, 14.052], [3.555, 8.135, 17.111], [6.581, 4.071, 14.351], [6.466, 7.948, 13.258]]}, "structure_after_r2SCAN": {"cell_angstrom": [10.5, 10.5, 29.0], "elements": "O O O O O Si Si O Si Si Si Si O O O O O O Si O O O Si O Si Si O Si Si O O O O O O Si O O O O Si O O O O Si Si Si O O O Si Si Si O O O O O O O Si O O O Si O O Si Si O O Hf O O O Hf Hf O O O O Hf O O Hf O O Hf O Hf O O O Hf O O O O O Hf Hf O O O O O O O Hf O O O O O O O Hf Hf Hf Hf O O O O O Hf O O Hf Hf O O Hf Hf O O Hf Hf O Hf Hf O O O O O Ti Ti O O In O O O Ti O O O O O Ti O Ti In Ti O", "tags": "00011101110100101100001110110011101000110001010010101100001001111000111112211211212111211122221112222112222221121112112221112222221211211211122111111111111111111111111", "positions_angstrom": [[0.65, 7.372, 8.683], [7.923, 1.244, 8.912], [8.606, 9.774, 5.899], [9.049, 7.5, 13.382], [0.724, 8.902, 13.49], [7.064, 7.29, 9.941], [7.054, 9.508, 6.341], [5.488, 7.522, 10.164], [8.512, 2.728, 9.19], [4.242, 7.877, 11.154], [3.577, 5.791, 7.274], [10.471, 7.799, 12.593], [9.646, 9.429, 8.206], [1.666, 3.479, 5.347], [7.951, 8.642, 10.072], [0.365, 2.667, 7.445], [9.66, 1.813, 12.863], [8.108, 2.717, 17.858], [6.63, 6.561, 7.077], [2.725, 1.775, 6.968], [2.504, 6.864, 6.674], [7.392, 6.573, 8.521], [7.844, 8.418, 13.959], [1.329, 1.459, 11.392], [5.282, 0.816, 16.278], [6.426, 0.661, 8.649], [5.541, 0.593, 9.972], [7.973, 4.725, 11.411], [10.016, 9.482, 6.638], [9.395, 3.806, 5.574], [7.724, 3.524, 10.367], [7.595, 6.203, 10.979], [6.61, 0.726, 12.343], [0.58, 0.2, 6.455], [10.027, 2.429, 9.736], [1.262, 1.297, 7.458], [8.175, 3.65, 7.887], [7.003, 2.709, 5.648], [6.701, 0.156, 15.92], [1.171, 5.38, 10.497], [0.353, 3.848, 6.298], [1.536, 0.612, 8.887], [5.041, 6.431, 7.365], [1.626, 1.576, 14.026], [3.737, 4.37, 6.528], [0.561, 5.039, 11.952], [5.783, 1.675, 5.957], [3.136, 2.977, 5.963], [5.325, 2.781, 14.044], [4.432, 2.27, 5.23], [4.082, 1.363, 12.158], [7.929, 3.869, 6.3], [1.908, 6.486, 9.599], [0.464, 1.119, 10.089], [6.676, 9.743, 7.914], [6.801, 7.912, 6.172], [5.627, 1.62, 7.591], [6.175, 0.134, 5.515], [10.262, 8.075, 10.988], [0.434, 5.36, 6.915], [0.163, 8.031, 6.222], [9.51, 9.056, 9.839], [9.908, 10.475, 10.484], [2.914, 5.982, 16.275], [0.152, 3.835, 19.723], [0.928, 6.899, 7.128], [2.892, 5.455, 8.705], [7.207, 5.324, 6.19], [5.204, 0.375, 11.536], [0.759, 2.125, 12.753], [1.174, 3.712, 12.642], [9.499, 4.706, 11.847], [9.007, 3.335, 16.246], [1.609, -0.064, 21.7], [10.353, 8.041, 23.71], [1.448, 6.713, 18.181], [6.84, 9.115, 17.327], [3.356, 1.352, 22.183], [10.067, 9.422, 16.41], [8.293, 10.164, 18.34], [6.858, -0.018, 23.654], [10.515, 9.093, 19.285], [10.354, 6.601, 22.186], [2.848, 7.608, 10.31], [2.178, 3.784, 17.537], [9.123, 4.976, 19.585], [5.105, 7.715, 21.896], [7.064, 6.87, 20.176], [10.183, 0.208, 18.005], [6.222, 1.397, 19.838], [5.106, 9.188, 23.285], [8.617, 5.187, 21.7], [3.356, -0.017, 23.656], [8.602, 7.713, 21.898], [6.35, 2.913, 18.642], [3.351, 1.438, 20.047], [0.331, 6.794, 15.73], [6.852, 8.041, 23.713], [5.105, 2.466, 21.893], [6.857, 5.231, 23.655], [5.106, 3.938, 23.283], [1.576, 2.413, 19.458], [3.126, 9.09, 19.109], [10.358, 5.232, 23.66], [3.356, 5.233, 23.658], [3.356, 8.043, 23.71], [8.617, -0.065, 21.7], [1.608, 5.185, 21.701], [10.358, -0.019, 23.658], [1.632, 7.916, 19.689], [9.615, 5.093, 17.574], [8.606, 2.464, 21.898], [3.459, 6.638, 20.081], [6.408, 9.192, 19.459], [3.103, 3.22, 15.142], [1.605, 7.714, 21.899], [2.202, 9.137, 16.151], [1.463, 2.324, 16.046], [3.354, 6.603, 22.185], [6.853, 6.602, 22.186], [1.606, 9.188, 23.285], [5.287, 2.36, 16.861], [7.011, 4.461, 12.68], [8.394, 9.939, 13.854], [5.11, -0.061, 21.7], [10.358, 2.791, 23.707], [8.606, 9.187, 23.285], [6.854, 2.792, 23.709], [1.609, 2.464, 21.896], [1.608, 3.937, 23.285], [8.454, 8.487, 19.766], [3.358, 2.792, 23.71], [7.087, 4.502, 19.535], [5.328, 6.087, 19.447], [6.855, 1.354, 22.184], [10.053, 6.736, 20.106], [8.19, 7.622, 18.011], [8.609, 3.937, 23.284], [4.769, 10.359, 19.623], [7.866, 4.903, 15.5], [4.052, 4.375, 16.436], [10.357, 1.35, 22.183], [5.107, 5.188, 21.699], [10.058, 1.602, 16.335], [5.283, 5.291, 14.988], [4.625, 8.122, 15.208], [4.132, 0.65, 15.144], [1.192, 5.474, 16.892], [0.742, 8.62, 15.366], [4.887, 4.475, 18.284], [7.83, 2.505, 14.711], [8.82, 6.602, 16.318], [7.57, 8.064, 15.538], [4.126, 6.945, 12.478], [5.381, 7.345, 17.857], [3.767, 1.888, 13.88], [0.392, 3.984, 15.689], [0.785, 6.396, 12.786], [10.563, 1.242, 19.873], [4.512, 9.405, 11.63], [1.594, 1.252, 17.78], [8.039, 1.119, 13.427], [4.924, 10.284, 17.534], [5.131, 7.019, 14.019], [3.602, 8.046, 17.066], [6.623, 4.013, 14.33], [6.516, 7.94, 13.202]]}, "run_times": ["melt and quench of 2 cells with the learned potential PET-MAD, 64 runs (167 atoms): 2,274 to 6,223 s each on 4 vCPUs (AMD EPYC, Intel Xeon).", "r²SCAN relaxation, 128 runs (167 atoms): 106 to 886 s each on 16 vCPUs (AMD EPYC, Intel Xeon).", "HSE06 single point, 4 runs (167 atoms): 436 to 831 s each on 16 vCPUs (AMD EPYC, Intel Xeon)."]}